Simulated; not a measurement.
{"formula": "Ti2IrPdCu2Ga2", "space_group": "P-4m2", "property": "electric field gradients and quadrupole couplings", "method": {"name": "r²SCAN", "program": "our DFT code", "known_error": "These runs use's own PAW data, which differ from the ground state's."}, "notes": ["The gradients are for atoms at rest. Vzz is the tensor's principal value of largest size. A coupling is the size of eQVzz/h, for the isotope's tabulated quadrupole moment Q (Stone, IAEA, INDC(NDS)-0833, 2021). A site's number counts its element's sites in the structure's order.", "Spin–orbit coupling is left out, which can move the gradients at and beside Ir. In our tests it moved some heavy elements' by next to nothing, and Bi's in Bi₂Se₃ by over half."], "caution": "Some of these results are doubtful; see the notes after them.", "structure": {"cell": {"a": 4.279, "c": 6.144}, "sites": [["Ti", "2g", 0, 0.5, 0.2421], ["Ir", "1a", 0, 0, 0], ["Pd", "1c", 0.5, 0.5, 0.5], ["Cu", "1b", 0.5, 0.5, 0], ["Cu", "1d", 0, 0, 0.5], ["Ga", "2g", 0, 0.5, 0.7474]], "relaxed_in": "r²SCAN", "starting_structure": "a calculated one from the Open Quantum Materials Database"}, "values": {"sites": {"Ti": {"Vzz_1e21_V_per_m2": -1.79, "asymmetry": 0.85, "isotope": "49Ti", "quadrupole_coupling_size_MHz": 10.7, "highest_NQR_line_MHz": 2.11}, "Ir": {"Vzz_1e21_V_per_m2": 1.1, "asymmetry": 0.0, "Vzz_axis": "along c", "isotope": "191Ir", "quadrupole_coupling_size_MHz": 21.7, "highest_NQR_line_MHz": 10.9}, "Pd": {"Vzz_1e21_V_per_m2": -0.62, "asymmetry": 0.0, "isotope": "105Pd", "quadrupole_coupling_size_MHz": 9.85, "highest_NQR_line_MHz": 2.95}, "Cu1": {"Vzz_1e21_V_per_m2": 1.29, "asymmetry": 0.0, "isotope": "63Cu", "quadrupole_coupling_size_MHz": 6.85, "highest_NQR_line_MHz": 3.42}, "Cu2": {"Vzz_1e21_V_per_m2": -0.34, "asymmetry": 0.0, "isotope": "63Cu", "quadrupole_coupling_size_MHz": 1.83, "highest_NQR_line_MHz": 0.916}, "Ga": {"Vzz_1e21_V_per_m2": -1.0, "asymmetry": 0.49, "isotope": "69Ga", "quadrupole_coupling_size_MHz": 4.14, "highest_NQR_line_MHz": 2.15}}}, "ground_state": {"method": "r²SCAN", "program": "our DFT code", "energy_above_hull_meV_per_atom": 68, "magnetic_order": "none"}, "notes_on_the_results": {"notes": ["By Löwdin's projections in our DFT code, Ir's d orbitals hold 8.05 electrons, and dxy + dx²−y² − (dxz + dyz)/2 − dz² is −0.03, with z along the axis of Vzz. These counts move charge from anions to cations, so they compare only between sites with like neighbours, and to about 0.03 electron. A positive imbalance makes Vzz more positive, but uneven p orbitals, which aren't counted, often outweigh it.", "The gradient at Pd is what is left of large parts that cancel. In our repeats of gradients over 0.3 × 10²¹ V/m² that passed our other checks, our DFT code's and VASP's sizes differed by over a quarter at 3 of 36 sites of Pd.", "The gradient at Ir is less sure than the known error says.", "At Ti, Pd, Cu1, Cu2 and Ga, a coarser mesh of k-points may change the gradient by up to a quarter, or by 0.04 × 10²¹ V/m² where it is small.", "Where the asymmetry is near 1, Vzz's sign and axis say little."]}, "run_times": {"this_property": ["Our DFT code, r²SCAN single point with electric field gradients (8 atoms, 3,528 k-points): 2.1 min on 4 vCPUs (Intel Xeon).", "Our DFT code, r²SCAN single point with electric field gradients on a coarser k-mesh as a check (8 atoms, 1,694 k-points): 89 s on 4 vCPUs (Intel Xeon).", "Our DFT code, r²SCAN single point (8 atoms, 768 k-points): 42 s on 4 vCPUs (AMD EPYC).", "Together these used 17 vCPU-minutes."]}}